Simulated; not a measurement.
{"formula": "NbCoRh", "space_group": "Ima2", "property": "plasma frequency and Fermi velocity", "method": {"name": "r²SCAN", "program": "The DFT code and BoltzTraP2 26.3.1", "known_error": "In our tests on 28 metals, its plasma frequencies missed the measured ones by 13% in the median and were mostly too high, most of all in the magnets Fe and FeSn, at 1.7 and 2.6 times the measured."}, "notes": ["BoltzTraP2 interpolated the bands from 539 irreducible k-points. The sums over the Fermi surface are at 300 K, without spin–orbit coupling. The plasma frequency is Drude's, unscreened. All electrons are taken to have one mean free path λ, which isn't calculated. Correlations that make electrons heavier are left out.", "These are the figures of the magnetic order that is given, and can change much with that order.", "The remaining notes are on the crystal's structure and ground state.", "r²SCAN puts the magnetic metals Cr, Fe and Co too low in energy beside many of their compounds, so one that has been made can seem unstable, most of all where that element is among its competing phases.", "r²SCAN can give a metal moments that are too large, or that the real one lacks, and can choose the wrong order."], "structure": {"cell": {"a": 4.718, "b": 6.023, "c": 5.95}, "sites": [["Nb", "4b", 0.25, 0.1614, 0], ["Co", "4a", 0, 0, 0.342], ["Rh", "4b", 0.25, 0.6476, 0.2027]], "relaxed_in": "r²SCAN", "starting_structure": "a calculated one from the Alexandria database"}, "values": {"plasma_frequency_eV": 1.52, "rms_fermi_velocity_1e5_m_per_s": 1.53, "resistivity_times_mean_free_path_1e-16_ohm_m2": 35.4, "lowest_plasma_frequency_eV": 1.39, "highest_plasma_frequency_eV": 1.6, "resistivity_times_mean_free_path_along_best_axis_1e-16_ohm_m2": 31.9, "resistivity_times_mean_free_path_along_worst_axis_1e-16_ohm_m2": 40.4}, "ground_state": {"method": "r²SCAN", "program": "dft", "energy_above_hull_meV_per_atom": 60, "magnetic_order": "antiferromagnetic"}, "notes_on_the_results": {"notes": ["The plasma frequency is 1.60 eV along b, 1.56 along a and 1.39 along c, with a root mean square of 1.52. On their own k-mesh, these sums have 0.53 states per eV and atom at the Fermi level.", "The resistivity times λ is 31.9 × 10⁻¹⁶ Ω m² along a, 34.9 along b and 40.4 along c, with a harmonic mean of 35.4."]}, "run_times": {"this_property": ["r²SCAN single point with band energies, 6 runs (12 atoms, 648 k-points, spin-polarised): from 28 s (bands at 90 k-points) to 83 s (bands at 269 k-points) on 16 vCPUs, summing to 6.0 min.", "BoltzTraP2, band interpolation and Boltzmann transport, 3 runs (12 atoms, 18 bands): from 5 s (90 irreducible k-points) to 9 s (539 irreducible k-points) on 4 vCPUs (AMD EPYC), summing to 20 s.", "Together these used 97 vCPU-minutes."]}}